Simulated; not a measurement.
{"formula": "Sc4Bi2PSe", "space_group": "P2/m", "property": "optical response and colour of a metal", "method": {"name": "r²SCAN", "program": "dft", "known_error": "In our tests on 21 metals, its reflectance near 633 nm missed the measured one by 4 percentage points in the median, but by 19 to 28 in copper, TiN and AuAl₂, and in an earlier test by 38 in VN."}, "notes": ["The spectrum is that of independent particles, without local fields or spin–orbit coupling. The free electrons' damping isn't calculated, but taken as 0.1 eV. The transitions between bands are smeared by 0.1 eV, and their lifetimes, which would smooth peaks and dips, are left out.", "A reflectance is a flat surface's at normal incidence, and the colour is that of its mirror reflection in daylight. They and ε are means over polarisations. The film is free-standing and has that mean ε, and the sunlight is AM1.5G. The sphere is far smaller than the wavelength, and a value for a range is a mean over photon energy.", "The lowest plasmon is taken as the first energy at which ε₁ rises through zero with an ε₂ under 2, or under 5 if that zero is sharp. The strongest peak of energy loss can lie far higher. Over 8 eV ε₁ often grazes zero, so the plasmon can be many eV wide, and another zero could have counted. Its energy hasn't been tested against measurement."], "values": {"unscreened_plasma_energy_of_free_electrons_eV": 3.3, "least_unscreened_plasma_energy_over_polarisations_eV": 2.74, "polarisation_of_plasmon_and_onset": "in the direction in which the crystal conducts best", "lowest_plasmon_eV": 16.4, "interband_onset_eV": null, "reflectance_percent": {"450 nm": 45, "550 nm": 42, "633 nm": 40, "650 nm": 40}, "permittivity_at_633_nm": {"ε1": 8.8, "ε2": 13}, "interband_ε2": {"0.5 eV": 9.5, "0.75 eV": 9.8, "1 eV": 11, "1.25 eV": 12, "1.5 eV": 12, "2 eV": 12, "3 eV": 12, "5 eV": 8.6}, "colour_CIELAB": {"L*": 71, "a*": -2, "b*": -3, "C*": 4}, "sunlight_absorbed_by_an_opaque_piece_percent": 57, "daylight_through_a_10_nm_film_percent": 31, "width_of_hyperbolic_range_eV": 0.0, "absorption_of_a_small_sphere_in_water_um2_per_um3": {"400 to 700 nm": 13, "700 to 1350 nm": 6.7}, "mean_interband_ε2_from_800_to_2500_nm": 11}, "structure": {"cell": {"a": 6.914, "b": 3.985, "c": 7.079, "beta": 108.92}, "sites": [["Sc", "2m", 0.2299, 0, 0.7178], ["Sc", "2n", 0.2474, 0.5, 0.2766], ["Bi", "1a", 0, 0, 0], ["Bi", "1e", 0.5, 0.5, 0], ["P", "1f", 0, 0.5, 0.5], ["Se", "1g", 0.5, 0, 0.5]], "relaxed_in": "r²SCAN", "starting_structure": "a calculated one from the Alexandria database"}, "ground_state": {"method": "r²SCAN", "program": "dft", "energy_above_hull_meV_per_atom": 80, "magnetic_order": "none"}, "notes_on_the_results": {"notes": ["The free electrons' plasma energy is 3.30 eV (3.6 along b, 3.5 at 5° from a and 2.7 nearly perpendicular to the ab plane). The plasmon is given for light polarised in the direction in which the crystal conducts best. That polarisation's ε₁ first rises through zero at 0.97 eV, but with an ε₂ of 13 that is too damped to count as a plasmon. The lowest zero that is sharp, or has little loss, is the plasmon at 16.40 eV.", "Up to 8 eV, the mean ε₂ of the transitions between bands has a local peak of 16 at 2.6 eV. For light polarised in the direction in which the crystal conducts best, the ε₂ of the transitions between bands is already over 1 at 0.3 eV, the lowest energy that is looked at, so no onset is given. A clear window, in which it stays under 1 just above the plasmon, is looked for only where the plasmon lies under 5 eV.", "At 633 nm, by axis, ε is 7.7 + 18i at 30° from c, 9.0 + 9.5i along b and 9.7 + 10i at 11° from a. Depending on the polarisation, the reflectance runs from 36 to 47%, a contrast of 11 points.", "The absorption of a small sphere of it in water has no strong, clear peak between 0.5 and 5 eV, but rises to 54 μm² per μm³ by 5 eV. The sphere's plasmon needs ε₁ near −3.5 and a small ε₂.", "From 3.83 eV to 5.13 eV, ε₁ is negative for one polarisation and positive for another, and that is the widest of several such stretches. But to count as hyperbolic it has to be larger in size than ε₂ in both, and no such range is 0.05 eV wide. Within that stretch it comes nearest at 4.64 eV, where ε is −0.46 + 8.6i at 36° from a and 0.74 + 9.0i along b."]}, "run_times": {"this_property": ["r²SCAN single point with independent-particle optics (8 atoms, 336 k-points, 168-point k-mesh for the optics, 122 bands, k·p interpolation between the k-points): 99 s on 4 vCPUs (AMD EPYC)."]}}